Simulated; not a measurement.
{"formula": "Ca2PN3", "space_group": "Cmce", "property": "Seebeck coefficient against doping and temperature", "of": {"carriers": "electrons"}, "method": {"name": "Boltzmann equation at a constant relaxation time, on HSE06's bands with spin–orbit coupling, as our own script fitted them to its levels and r²SCAN's", "program": "The DFT code and BoltzTraP2 26.3.1", "known_error": "In our only tests with gaps over 1 eV in r²SCAN, on three oxides and TiCoSb, whose gaps reach 2.2 eV, it fell short of all 14 measured coefficients, typically by a third. Our checks add no k-points between the lines that a note describes, so a value can occasionally be off by several times what they show, above all where many bands cross near an edge, as in a supercell."}, "notes": ["Each mass is that of one parabolic band with as many electrons and the same conductivity or Seebeck coefficient.", "The values without an axis are for grains of all orientations side by side.", "While one sign of carrier conducts, the coefficient depends on how the relaxation time changes with energy, and not on its length. The second set of values has scattering in proportion to the density of states, which in doped crystals missed measurements by more, nearly always falling short, and sometimes had the wrong sign.", "Doping only moves the Fermi level in the static crystal's bands, which is crude at 10²¹ per cm³. Phonon drag and polarons are left out, and whether the crystal can be so doped or so heated isn't calculated.", "The remaining notes are on the crystal's structure and ground state.", "The gap in r²SCAN is typically 20 to 30% too narrow, by our tests."], "caution": "Some of these results are doubtful; see the notes after them.", "values": {"net_doping_per_cm3": [1e+18, 1e+19, 1e+20, 1e+21], "seebeck_coefficient_microvolt_per_K": {"300 K": [-437, -246, -106, -53], "600 K": [-570, -375, -206, -97], "900 K": [-660, -464, -278, -132]}, "seebeck_coefficient_with_scattering_by_density_of_states_microvolt_per_K": {"300 K": [-382, -190, -27, -14], "600 K": [-470, -274, -95, -35], "900 K": [-540, -343, -158, -60]}, "seebeck_coefficient_by_axis_microvolt_per_K": {"a": {"300 K": [-444, -254, -130, -65], "600 K": [-605, -410, -241, -114], "900 K": [-698, -501, -313, -150]}, "b": {"300 K": [-433, -241, -86, -49], "600 K": [-544, -348, -176, -93], "900 K": [-632, -435, -252, -130]}, "c": {"300 K": [-440, -249, -119, -47], "600 K": [-581, -386, -216, -85], "900 K": [-662, -465, -277, -116]}}, "conductivity_over_relaxation_time_1e18_per_ohm_m_s": {"300 K": [0.048, 0.48, 4.4, 30], "600 K": [0.042, 0.41, 3.8, 29], "900 K": [0.035, 0.35, 3.4, 28]}, "conductivity_over_relaxation_time_by_axis_1e18_per_ohm_m_s": {"a": {"300 K": [0.028, 0.28, 2.8, 30], "600 K": [0.029, 0.29, 2.9, 30], "900 K": [0.029, 0.29, 3.0, 30]}, "b": {"300 K": [0.071, 0.7, 6.0, 26], "600 K": [0.055, 0.54, 4.6, 26], "900 K": [0.041, 0.4, 3.7, 26]}, "c": {"300 K": [0.044, 0.44, 4.2, 34], "600 K": [0.041, 0.41, 4.0, 31], "900 K": [0.036, 0.36, 3.5, 29]}}, "fermi_level_above_the_conduction_band_bottom_eV": {"300 K": [-0.06, 0.0, 0.11, 0.29], "600 K": [-0.2, -0.08, 0.07, 0.28], "900 K": [-0.37, -0.19, 0.0, 0.25]}, "conductivity_mass_in_electron_masses": {"300 K": [0.59, 0.59, 0.65, 0.93], "600 K": [0.68, 0.68, 0.73, 0.97], "900 K": [0.79, 0.8, 0.83, 1.0]}, "seebeck_mass_in_electron_masses": {"300 K": [0.65, 0.66, 0.84, 1.8], "600 K": [0.91, 0.92, 1.1, 1.7], "900 K": [1.2, 1.2, 1.3, 1.7]}, "highest_power_factor_over_relaxation_time_1e10_W_per_m_K2_s": {"300 K": 8.8, "600 K": 28, "900 K": 49}, "doping_at_that_power_factor_per_cm3": {"300 K": 8e+20, "600 K": 9e+20, "900 K": 1e+21}, "seebeck_coefficient_at_that_power_factor_microvolt_per_K": {"300 K": -58, "600 K": -102, "900 K": -132}, "with_a_coefficient_of_at_least_100_microvolt_per_K": {"highest_power_factor_over_relaxation_time_1e10_W_per_m_K2_s": {"300 K": 5.3}, "doping_at_that_power_factor_per_cm3": {"300 K": 1e+20}, "seebeck_coefficient_at_that_power_factor_microvolt_per_K": {"300 K": -101}}, "gap_of_these_bands_eV": 3.9}, "structure": {"cell": {"a": 5.188, "b": 10.301, "c": 11.251}, "sites": [["Ca", "8f", 0, 0.0524, 0.1424], ["Ca", "8f", 0, 0.1377, 0.5741], ["P", "8f", 0, 0.2445, 0.3349], ["N", "8e", 0.25, 0.2887, 0.25], ["N", "8f", 0, 0.0888, 0.3597], ["N", "8f", 0, 0.1603, 0.9496]], "relaxed_in": "r²SCAN", "starting_structure": "a calculated one from the Materials Project"}, "ground_state": {"method": "r²SCAN", "program": "dft", "energy_above_hull_meV_per_atom": 0, "magnetic_order": "none"}, "notes_on_the_results": {"notes": ["The bands are r²SCAN's, corrected by a fit to HSE06's own levels at 41 k-points. Near the edges the fit misses a point that is left out of it by about 3 meV, on average.", "The bands have a gap of 3.90 eV, against a gap of 3.09 eV in r²SCAN with spin–orbit coupling.", "Within 0.3 eV of their bottom, the conduction bands have minima at the zone-boundary point k = (0, 1, 0) (one valley), at a point near k = (0, 0.55, 0) (2 valleys, 0.13 eV higher) and at a point near k = (0, 0.79, 0) (2 valleys, 0.20 eV higher). Here k is in the reciprocal axes of the conventional cell. Valleys with a barrier of under 15 meV between them count as one. Where two bands cross, the interpolation can make the crossing look like a valley.", "The sums count the calculated bands' states within 1.2 eV of the band edges, with BoltzTraP2's limit on the Fermi function's argument (fd._FD_XMAX) set to 60. For the second set, our script finds the mean squared velocity at each energy in bins of 0.005 meV, on up to eight randomly shifted k-meshes.", "BoltzTraP2 interpolated the bands from 472 k-points that symmetry leaves distinct, and misses further points near the edges by about 1 meV. The crystal's lattice planes lie up to 11.3 Å apart, so each k-point near a band edge was put on a line of 12 across the zone, at right angles to those planes. As a check, the sums were repeated with lines of half as many, and with a Fourier series that is smoother from one line to the next, each time with other random shifts. That changes the given tables of Seebeck coefficients and conductivities by 2% or less, with a coefficient's size taken as at least 86 μV/K and at most 500.", "The highest power factor is sought among the dopings of 10¹⁷ to 10²¹ per cm³ that give the coefficient the carriers' own sign, and leave the Fermi level within 0.5 eV of the gap. At 900 K it is still rising at one of those limits. At 300 K its coefficient is under 100 μV/K in size, so the carriers' own conduction of heat would leave a poor thermoelectric."]}, "run_times": {"this_property": ["r²SCAN+SOC single point with band energies, 9 runs (24 atoms, 30 k-points): from 19 s (bands at 11 k-points) to 1.9 min (bands at 84 k-points) on 16 vCPUs, summing to 8.7 min.", "Gaussian-process model of a hybrid's correction to the bands, 3 runs: 2 s each on 4 vCPUs (AMD EPYC), summing to 6 s.", "HSE06+SOC single point with band energies, 4 runs (24 atoms, 24 k-points, light settings): from 1.8 min (bands at 6 k-points) to 1.9 min (bands at 9 k-points) on 32 vCPUs (AMD EPYC), summing to 7.3 min.", "BoltzTraP2, band interpolation and Boltzmann transport, 3 runs (24 atoms, 13 bands): from 17 s to 23 s (both of those: 472 irreducible k-points) on 4 vCPUs (Intel Xeon), summing to 58 s.", "BoltzTraP2, band interpolation and search for valleys (24 atoms, 13 bands, 227 irreducible k-points): 4 s on 4 vCPUs (Intel Xeon).", "Together these used 6.3 vCPU-hours."]}}